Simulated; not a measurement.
{"formula": "TiPtSn", "space_group": "F-43m", "property": "relaxed structure and ground state", "method": {"name": "r²SCAN0", "program": "dft", "in_general": "The crystal is relaxed with density functional theory in a plane-wave PAW code, using r²SCAN0, a hybrid of r²SCAN with a quarter of exact exchange, with spin. DFT starts from a learned potential's guess (PET-MAD or PET-OMat) where that lies near the starting structure, and from the starting structure too where the guess goes far. A few collinear magnetic orders are tried wherever a moment survives, and the relaxation keeps the starting symmetry unless such an order lowers it. All this is at 0 K, for perfectly ordered crystals, without zero-point energy, spin–orbit coupling, a Hubbard U or long-range dispersion forces. Here r²SCAN relaxes each crystal first and searches its magnetic orders. r²SCAN0 then relaxes it again on a coarser k-mesh, and its energy is corrected to the usual mesh by the change that r²SCAN shows between the two. In HSE06, where we tested it, that leaves an error of about 2 meV per atom in an insulator, and up to 20 in a metal. Where both functionals give a crystal no moments and a gap of over 0.15 eV, and r²SCAN shows that the coarser mesh displaces its structure, that is corrected in the same way.", "caveats": ["Here k is in the reciprocal axes of the conventional cell. r²SCAN0 is meant for wide gaps. In our tests, those that it put under 5 eV were 0.8 eV too wide on average."]}, "structure": {"cell": {"a": 6.145}, "sites": [["Ti", "4a", 0, 0, 0], ["Pt", "4c", 0.25, 0.25, 0.25], ["Sn", "4b", 0.5, 0.5, 0.5]], "relaxed_in": "r²SCAN0", "starting_structure": "a measured one from the Crystallography Open Database", "before_relaxation": {"space_group": "F-43m", "cell": {"a": 6.16}, "sites": [["Ti", "4a", 0, 0, 0], ["Pt", "4c", 0.25, 0.25, 0.25], ["Sn", "4b", 0.5, 0.5, 0.5]]}}, "values": {"volume_Å3_per_atom": 19.34, "density_g_per_cm3": 10.35, "formation_energy_eV_per_atom": -1.061, "band_gap_eV": 2.14, "least_direct_gap_eV": 3.09, "magnetic_order": "none"}, "measured": ["Measured at an unlisted temperature: a = 6.160 Å (Palstra et al., Journal of Magnetism and Magnetic Materials 67, 331, 1987; COD 1522660). The relaxed volume is 0.7% smaller."], "notes_on_the_results": {"notes": ["Relaxed TiPtSn: space group F-43m, 3 atoms in the primitive cell, 19.34 Å³ per atom, 10.35 g/cm³", "Neighbours: Ti has 4 Pt at 2.66 Å and 6 Sn at 3.07 Å. Pt has 4 Sn at 2.66 Å and 4 Ti at 2.66 Å. Sn has 4 Pt at 2.66 Å and 6 Ti at 3.07 Å.", "Formation energy: −1.061 eV per atom, from ω-Ti (space group P6/mmm, ferrimagnetic in the lowest state that our search found in r²SCAN0, unlike the real metal; r²SCAN0 puts this form 99 meV per atom lower than hcp Ti), fcc Pt (space group Fm-3m, ferromagnetic in the lowest state that our search found in r²SCAN0, unlike the real metal) and grey Sn (space group Fd-3m).", "Magnetism: no moments.", "r²SCAN had relaxed the crystal to 19.75 Å³ per atom.", "Band gap (r²SCAN0): 2.14 eV, indirect, from Γ to X. The least direct gap is 3.09 eV, at a point near k = (0.29, 0.29, 0). On this structure r²SCAN's gap is 1.00 eV, and its least direct gap is 1.72 eV. Here k is in the reciprocal axes of the conventional cell. r²SCAN0 is meant for wide gaps. In our tests, those that it put under 5 eV were 0.8 eV too wide on average."]}, "run_times": {"this_calculation": ["r²SCAN single point, 4 runs (3 atoms): from 5 s (5×5×5 k-mesh) to 9 s (6×6×6 k-mesh, spin-polarised) on 4 vCPUs (Intel Xeon), summing to 26 s.", "r²SCAN relaxation (3 atoms, 7×7×7 k-mesh, 5 steps): 4 s on 4 vCPUs (Intel Xeon 6975P-C).", "r²SCAN0 relaxation (3 atoms, 5×5×5 k-mesh, 4 steps): 11 s on 16 vCPUs (Intel Xeon).", "r²SCAN single point with band energies, 2 runs (3 atoms, 6×6×6 k-mesh): 7 s (bands at 45 k-points) and 7 s (bands at 15 k-points) on 4 vCPUs (Intel Xeon).", "r²SCAN0 single point with band energies (3 atoms, 6×6×6 k-mesh, bands at 1 k-point): 13 s on 16 vCPUs (Intel Xeon).", "Together these used 9.3 vCPU-minutes."]}}